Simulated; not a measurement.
{"formula": "Cs3Cu2Br5", "space_group": "Pnma", "property": "refractive index and optical absorption", "method": {"name": "r²SCAN+rVV10 by independent particles, moved to HSE06's gap, without excitons, local fields, phonons or spin–orbit coupling", "program": "dft", "known_error": "In our tests on 54 crystals with direct gaps over 1.2 eV, it missed the refractive index measured below the gap by 3% on average, while Abbe numbers were about a quarter too high, and absorption near the edge was often only half the measured."}, "notes": ["The onsets share the error of HSE06's gap. In our tests on 80 compounds of Cu or Ag, HSE06 missed the measured gap by 0.35 eV on average, and was usually too narrow.", "The remaining notes are on the crystal's structure and ground state.", "r²SCAN+rVV10 puts Cu's and Ag's filled d levels too high, so such a compound's gap is typically 1 to 2 eV too narrow, and can close."], "values": {"refractive_index_at_long_wavelengths": 1.77, "electronic_permittivity": 3.13, "refractive_index_at_589_nm": 1.8, "refractive_index_at_589_nm_by_polarisation": {"along a": 1.78, "along b": 1.81, "along c": 1.81}, "birefringence_at_long_wavelengths": 0.028, "birefringence_at_589_nm": 0.031, "abbe_number": 32, "onset_of_direct_absorption_at_1_per_μm_eV": 4.14, "onset_above_band_gap_eV": 0.24, "onset_of_direct_absorption_at_10_per_μm_eV": 5.22, "direct_absorption_at_589_nm_per_μm": 0, "efficiency_of_an_ideal_solar_cell_0.5_μm_thick_by_direct_absorption_percent": 0.0}, "structure": {"cell": {"a": 9.516, "b": 10.893, "c": 13.347}, "sites": [["Cs", "4c", 0.0941, 0.25, 0.0505], ["Cs", "8d", 0.0464, 0.5111, 0.321], ["Cu", "4c", 0.207, 0.25, 0.4508], ["Cu", "4c", 0.2548, 0.25, 0.6316], ["Br", "4c", 0.1671, 0.25, 0.7948], ["Br", "4c", 0.2972, 0.25, 0.285], ["Br", "4c", 0.4628, 0.25, 0.0113], ["Br", "8d", 0.1926, 0.561, 0.0503]], "relaxed_in": "r²SCAN+rVV10", "starting_structure": "a measured one from the Crystallography Open Database"}, "ground_state": {"method": "r²SCAN+rVV10", "program": "dft", "energy_above_hull_meV_per_atom": 0, "magnetic_order": "none"}, "notes_on_the_results": {"notes": ["Every transition is moved up by 1.20 eV, which makes the least direct gap 3.89 eV, as in HSE06. That is also its band gap.", "The transition across r²SCAN+rVV10's least direct gap, at Γ, is weak: its Kane energy 2|p|²/m is 0.16 eV, as a mean over polarisations (0.00 along a, 0.00 along b and 0.48 along c). The first transition at that point whose mean Kane energy is 1 eV or more lies 1.43 eV higher.", "Some polarisation reaches 1 per μm at 4.09 eV, and at 4.17 eV all of them do, a spread of 0.08 eV. By axis, it is first reached at 4.09 eV along a, 4.13 eV along b and 4.17 eV along c.", "Up to 11 eV, the mean ε₂, smoothed by 0.1 eV, has peaks of 0.99 at 5.3 eV and 5.0 at 8.9 eV."]}, "run_times": {"this_property": ["HSE06 single point with band energies (40 atoms, 4 k-points, bands at 7 k-points): 72 s on 32 vCPUs (AMD EPYC).", "r²SCAN+rVV10 single point with independent-particle optics (40 atoms, 3×3×3 k-mesh, 435 bands, k·p interpolation between the k-points): 63 s on 16 vCPUs (AMD EPYC).", "r²SCAN+rVV10 single point with independent-particle optics (40 atoms, 3×3×3 k-mesh, 1 k-point for the optics, 94 empty bands): 68 s on 16 vCPUs (AMD EPYC).", "Together these used 73 vCPU-minutes."]}}